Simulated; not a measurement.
{"fragment": "Zn(C2H5)", "formula": "ZnC2H5", "face": "Ni(111)", "about": "Part of a network of reactions for the thermal atomic layer deposition of Ni on itself. The slab was cut from the crystal at rev-vdW-DF2's lattice (a = 3.497 Å), and is 6.1 Å thick, with its lowest 50% of atoms held. It's a magnet in rev-vdW-DF2, with up to 0.7 μB on an atom, and the learned potentials that proposed its structures take no spin. In rev-vdW-DF2's tests of this slab with Cl, CO and an adatom, a finer k-mesh than the energies' moved an energy of adsorption by up to 0.01 eV (0.8%), a wider cell (where the site was the same) by 0.007 eV (0.4%), and more held layers by 0.01 eV (0.6%), where the percentages are of those energies' mean size. r²SCAN+rVV10 makes the clean slab a stronger magnet than rev-vdW-DF2 does (0.81 μB an atom against 0.65), and can stand apart on it: counted from CH₄ and H₂, it puts a C atom 0.48 eV higher, against at most 0.13 on the pure metals without spin.", "method": "Plane-wave PAW DFT. rev-vdW-DF2 made the structures and vibrations, from starts that learned potentials proposed, and r²SCAN+rVV10, optB88-vdW and RPBE are single points on those structures. optB88-vdW is close kin to rev-vdW-DF2, so their agreement shows little, and RPBE has no dispersion, so it binds large fragments too weakly. A star marks what is adsorbed. Each fragment is alone in its cell on a clean face, where a film that grows is crowded and rough. Energies are electronic, with no zero-point energy unless they say so. The slab is Ni64, with its lowest 32 atoms held, in a cell of 0.85 nm² by 25 Å, with a dipole correction. Its k-mesh is 2×2 shifted for structures and 3×3 shifted for energies, which are extrapolated from a Gaussian smearing of 0.2 eV. Each energy had a search for lower electronic states. rev-vdW-DF2's also tested for a magnet, and the other methods have spin only where it found one. Free molecules and solids were relaxed in rev-vdW-DF2 too, in cells and meshes of their own, and each method has one cutoff for them and the slab. Atoms count as bonded within 1.22 times the sum of their covalent radii plus 0.1 Å, and hollows of different stacking aren't told apart. Wavenumbers are with the slab held still, so by the reduced mass the stretch of a bond to one of its atoms is too low, by up to about half where that atom is much the lighter.", "search": "The learned potential PET-MAD relaxed 112 starts, which were made by docking it at random sites. It then tried 64 changes to the lowest. Another learned potential relaxed 144 more starts. DFT relaxed 5 of the proposed structures.", "known_errors": ["Against 9 binding energies of H, O and small molecules on Ru, Rh and Ir, derived from measurements, the mean absolute error was 0.33 eV (29% of the mean size) in rev-vdW-DF2, 0.49 (43%) in r²SCAN+rVV10, 0.33 (29%) in optB88-vdW and 0.29 (25%) in RPBE. In rev-vdW-DF2, all of them were too strong. RPBE's error is mostly that of NH₃ and two alkanes, which it binds too weakly or not at all. In rev-vdW-DF2, 7 differences between them of over 0.2 eV (0.61 on average) were 25% off, and 100% had the right sign. So rev-vdW-DF2 missed our pass mark (0.2 eV and 25%, with differences under 50% off and 85% right in sign). Trends between faces are barely tested. No measured case had a halogen, a precursor or a large ligand, or was on Mo or a compound.", "In all 26 whole reactions that were checked against tabulated enthalpies (of metal halides, carbonyls and RuO₄), all four methods put the way from the gaseous precursor to the film too far uphill, by a mean 1.6 to 1.9 eV a molecule (47% to 57% of the mean size). Their spread doesn't show this error, and how it's shared among the steps is unknown.", "A random 75 early fragments were searched again, about three times as hard and from another seed. In rev-vdW-DF2 that found a state over 0.1 eV lower (3% of a mean formation energy) in 6 of them, by at most 0.8 eV. The larger ones among them had had about 50 to 65 starts on PET-MAD, where later ones have 112."], "first_starts_that_became_something_else_on_PET-MAD": {"Zn* + C2H5*": 22}, "formation_energy_eV": {"reaction": "Zn(solid) + 2 CH4(g) → Zn(C2H5)* + 1.5 H2(g)", "rev-vdW-DF2": 0.63, "r²SCAN+rVV10": 0.89, "optB88-vdW": 0.56, "RPBE": 1.02, "range": "0.46 eV, 59% of their mean size (0.33 eV without RPBE)", "signs": "agree"}, "in_rev-vdW-DF2": {"bonded": "Zn to 3 Ni", "bonds_to_the_slab_Å": {"Zn1–Ni(s)": [2.47, 2.48, 2.48]}, "own_bonds_Å": {"Zn1–C2": 1.97, "C2–H3": 1.1, "C2–H4": 1.1, "C2–C5": 1.53, "C5–H6": 1.1, "C5–H7": 1.1, "C5–H8": 1.1}, "bader_charge_e": 0.25, "bader_charges_e": {"Zn1": 0.49, "C2": -0.25, "H3": 0.0, "H4": 0.0, "C5": 0.04, "H6": -0.01, "H7": -0.01, "H8": -0.01}, "work_function_eV": {"clean": 5.33, "with_it": 5.0}, "d_band_centre_of_the_bonded_atoms_when_clean_eV": -1.46, "moment_of_the_cell_μB": {"clean": 41.45, "with_it": 40.88}, "largest_move_of_a_slab_atom_Å": 0.02, "wavenumbers_cm-1": "35 51 53 64 73 140 220 223 493 609 888 920 985 1110 1204 1362 1404 1442 1443 2916 2949 2971 2986 3007", "structure_Å": "Zn1 0.00 0.00 2.02; C2 -0.34 -0.21 3.95; H3 -0.38 0.81 4.37; H4 0.53 -0.72 4.37; C5 -1.64 -0.98 4.19; H6 -2.51 -0.46 3.76; H7 -1.84 -1.09 5.27; H8 -1.61 -1.99 3.76; Ni(s) -1.24 0.72 -0.01; Ni(s) 0.00 -1.44 -0.01; Ni(s) 1.24 0.72 0.01"}, "run_times": ["a search for a fragment's poses with the learned potential PET-MAD (72 atoms): 385 s on 16 vCPUs (Intel Xeon).", "relaxations with a learned potential, and not DFT (72 atoms): 20 s on one shared H100.", "rev-vdW-DF2 relaxation of a slab, 6 runs (64 to 72 atoms): 78 to 723 s each on 16 vCPUs (AMD EPYC, Intel Xeon).", "rev-vdW-DF2 single point on a slab, with a search for lower electronic states, 3 runs (64 to 72 atoms): 123 to 312 s each on 16 vCPUs (AMD EPYC, Intel Xeon).", "r²SCAN+rVV10 single point on a slab, with a search for lower electronic states, 2 runs (64 to 72 atoms): 645 to 859 s each on 16 vCPUs (AMD EPYC).", "optB88-vdW single point on a slab, with a search for lower electronic states, 2 runs (64 to 72 atoms): 463 to 503 s each on 16 vCPUs (Intel Xeon).", "RPBE single point on a slab, with a search for lower electronic states, 2 runs (64 to 72 atoms): 108 to 187 s each on 16 vCPUs (AMD EPYC, Intel Xeon).", "rev-vdW-DF2 force constants of an adsorbate by finite differences in the DFT code, 2 runs (72 atoms): 526 to 707 s each on 16 vCPUs (AMD EPYC, Intel Xeon)."]}